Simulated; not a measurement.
{"formula": "NiS2O6F2", "space_group": "P-3", "property": "relaxed structure and formation energy", "method": {"name": "r²SCAN+U+rVV10 (U = 2.4 eV on Ni)", "program": "dft", "known_error": "On oxides and halides with a U in our tests, it missed measured formation enthalpies by 0.03 eV per atom and volumes by 2% on average. Its competing phases and elements may have used one too. Put on one zero, their energies agreed within 0.13 meV per atom in nine of ten, but about one magnetic run in fifty ended in another state."}, "notes": ["The hull is built from a list of measured and predicted phases of these elements, in the same method. Most of those were relaxed by a learned potential and then loosely by DFT, which in a few left the potential's cell as it was.", "The energies of the metals with a U, and of O₂, F₂ and Cl₂, each have a shift that is fitted to measured formation enthalpies.", "In our tests on fluorides of Cr and Co, the method favoured the metal's higher valence by about 0.2 eV per metal atom, which bears on the energy above the hull.", "Our list of phases has no other structure of this formula, so none was compared.", "In our tests on oxides of divalent Mn or Ni, the gap in r²SCAN with a U was mostly too narrow, by up to 1.8 eV.", "r²SCAN+U+rVV10 can choose the wrong magnetic order, or give one to a crystal that really has none."], "caution": "Some of these results are doubtful; see the notes after them.", "structure": {"cell": {"a": 4.89, "c": 6.679}, "sites": [["Ni", "1a", 0, 0, 0], ["S", "2d", "1/3", "2/3", 0.2304], ["O", "6g", 0.0622, 0.3645, 0.1803], ["F", "2d", "1/3", "2/3", 0.4634]], "relaxed_in": "r²SCAN+U+rVV10 (U = 2.4 eV on Ni)", "before_relaxation": {"source": "a calculated one from the Alexandria database", "space_group": "P-3", "cell": {"a": 5.035, "c": 6.989}, "sites": [["Ni", "1a", 0, 0, 0], ["S", "2d", "1/3", "2/3", 0.2209], ["O", "6g", 0.0776, 0.3654, 0.1736], ["F", "2d", "1/3", "2/3", 0.4473]]}}, "values": {"formation_energy_eV_per_atom": -1.63, "energy_above_hull_meV_per_atom": 0, "band_gap_eV": 4.58, "gap_is_direct": false, "least_direct_gap_eV": 4.93, "density_g_per_cm3": 3.08, "volume_Å3_per_atom": 12.58, "magnetic_order": "ferromagnetic", "kind_of_order_is_decided_in_this_method": false, "net_moment_μB_per_formula_unit": 2.0, "dimensions_of_bonding": 2, "is_polar": false, "nearest_neighbours_Å": {"S–O": 1.45, "S–F": 1.56, "Ni–O": 2.04}, "neighbours": {"Ni": "6 O at 2.04 Å [NiO₆ octahedron]", "S": "3 O at 1.45 Å and 1 F at 1.56 Å", "O": "1 S at 1.45 Å and 1 Ni at 2.04 Å (S–O–Ni 133°)", "F": "1 S at 1.56 Å"}, "lowest_mixture_of_other_formulas": [{"formula": "NiSO4", "space_group": "Cmcm", "share_of_atoms": 0.545, "formation_energy_eV_per_atom": -1.507, "structure_is_from": "the Materials Project"}, {"formula": "SO2F2", "space_group": "P4_12_12", "share_of_atoms": 0.455, "formation_energy_eV_per_atom": -1.679, "structure_is_from": "the Materials Project"}], "energy_above_that_mixture_meV_per_atom": -45}, "notes_on_the_results": {"notes": ["DFT reaches this structure both by itself and after a learned potential has taken the relaxation's first steps. No distortion of lower symmetry was looked for, except any that an order of spins or orbitals brings, so the crystal may be unstable against one.", "The lowest orders that were compared lie within 1 meV per magnetic atom of each other, so in this method the crystal would order only below about 10 K, if at all, unless other pairs of spins couple more strongly.", "Through its 6 O, Ni shares corners with 6 S. Through its 3 O and 1 F, S shares corners with 3 Ni.", "The strongest bonds, judged by their lengths, form layers, and the shortest contact between those is F–F at 2.87 Å.", "The formation energy is relative to Ni's fitted energy, orthorhombic S₈, O₂'s fitted energy and F₂'s fitted energy.", "The magnetic order is undecided, since the lowest states are too close to rank with confidence.", "Occupations of the d shells' natural orbitals, out of 1 for each spin, with U = 2.4 eV on Ni: Ni, majority 1.00 × 3, 0.99 × 2 and minority 1.00 × 3, 0.11 × 2.", "The band gap runs from the top of the valence bands at M in the majority spin to the bottom of the conduction bands at a point near k = (0.33, −0.25, 0.38) in the other. The least direct gap within one spin lies at L. Here k is in the reciprocal axes of the conventional cell."]}, "run_times": {"relaxation_and_ground_state": ["The learned potential PET-OMat, first guess at the structure, which DFT may not use (11 atoms): 8 s on 4 vCPUs (AMD EPYC).", "r²SCAN+U+rVV10 single point, 6 runs (11 atoms): from 6 s (81 k-points, light settings) to 11 s (72 k-points, spin-polarised) on 4 vCPUs (AMD EPYC), summing to 53 s.", "r²SCAN+U+rVV10 single point, 3 runs (22 atoms, spin-polarised, light settings): from 5 s (50 k-points) to 8 s (48 k-points) on 16 vCPUs (AMD EPYC), summing to 21 s.", "r²SCAN+U+rVV10 relaxation, 5 runs (spin-polarised): from 7 s (11 atoms, 81 k-points, 2 steps) to 12 s (11 atoms, 75 k-points, 9 steps) on 16 vCPUs (AMD EPYC), summing to 50 s.", "r²SCAN+U+rVV10 single point with band energies, 2 runs (11 atoms, 288 k-points, spin-polarised): 10 s (bands at 89 k-points) and 10 s (bands at 60 k-points) on 16 vCPUs (AMD EPYC).", "Together these used 28 vCPU-minutes."]}}